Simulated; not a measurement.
{"formula": "Mg2Al2Se5", "space_group": "P-3m1", "property": "point defect", "of": {"defect": "interstitial H"}, "method": {"name": "HSE06 supercell at one k-point, with the atoms held where r²SCAN+rVV10 left them after a search in PBEsol, and corrected for its size", "program": "VASP 6.6.1, with our DFT code for the band gap and the permittivities, and pydefect 0.10.1 for the correction", "known_error": "Hydrogen's levels were 0.09 eV from measured ones on average in eight semiconductors."}, "notes": ["Charges from +1 to −1 were calculated, in a supercell of 63 atoms whose images lie 10.2 Å apart. There, at one mean-value k-point, away from Γ, VASP relaxed eleven defect structures with PBEsol, and then, with r²SCAN+rVV10, the best at each charge that the defect held. A relaxation stops, often at its first step in the second functional, once it is predicted to gain under 4 meV more in the first or 8 meV in the second, and that gain is counted. One that runs out of steps may have up to 50 meV left. The size correction (after Kumagai and Oba) uses a static permittivity of 7.3 to 10.5 by axis.", "Only its likeliest places were calculated, so a lower one may have been missed. Only the nearest neighbours are listed, so longer bonds may be left out.", "The remaining notes are on the crystal's structure and ground state.", "The gap in r²SCAN+rVV10 is typically 20 to 30% too narrow, by our tests."], "caution": "Some of these results are doubtful; see the notes after them.", "values": {"host_band_gap_eV": 2.13, "stable_charges": null, "transition_levels": [{"charges": "+1/-1", "above_valence_band_eV": null, "below_conduction_band_eV": null}]}, "structure": {"cell": {"a": 3.873, "c": 16.034}, "sites": [["Mg", "2d", "1/3", "2/3", 0.099], ["Al", "2d", "1/3", "2/3", 0.67], ["Se", "1a", 0, 0, 0], ["Se", "2d", "1/3", "2/3", 0.3956], ["Se", "2d", "1/3", "2/3", 0.8126]], "relaxed_in": "r²SCAN+rVV10", "starting_structure": "a calculated one from the Materials Project"}, "ground_state": {"method": "r²SCAN+rVV10", "program": "our DFT code", "energy_above_hull_meV_per_atom": 17, "magnetic_order": "none"}, "notes_on_the_results": {"notes": ["VASP then ran HSE06 on three of the defect's structures and on the perfect cell, with the atoms held. Those are the states that were stable in r²SCAN or might become so, and the hybrid hasn't tested any other charge. The valence-band top is the perfect cell's highest level, moved by r²SCAN's step from its k-point to the true top, and the gap of 2.1 eV is HSE06's by our DFT code.", "As the Fermi level rises through the gap, the defect's charge seems to go from +1 to −1. (+1/−1) isn't settled: at a charge of 0, no state was found that holds its hole, but with a calculated band mass of 2 free-electron masses that would be bound too tightly for a hydrogen-like model. Whatever that state's energy, the charges +1 and −1 cross 0.94 eV above the valence-band top and 1.19 eV below the conduction-band bottom, so the acceptor level is at least that deep. The charge of +1 may not be stable at all, since the state at a charge of 0 may lie lower.", "Counting from the valence-band top, the study from r²SCAN+rVV10's energies, in the same gap, has (+1/−1) at 0.89 eV.", "At a charge of +1, it has 1 Se at 1.52 Å. At a charge of −1, it has 3 Al at 1.88 to 1.95 Å.", "These further numbers aren't settled. By HSE06's own states, at +1, 0 and −1, (0/−1) lies 0.09 eV inside the valence band."]}, "run_times": {"this_property": ["Our DFT code, r²SCAN single point, 2 runs (9 atoms): 9 s (72 k-points) and 9 s (225 k-points) on 4 vCPUs (AMD EPYC).", "Our DFT code, r²SCAN single point with band energies, 2 runs (9 atoms, 72 k-points): 9 s (bands at 3 k-points) and 12 s (bands at 55 k-points) on 4 vCPUs (AMD EPYC).", "Our DFT code, HSE06 single point with band energies (9 atoms, 72 k-points, bands at 1 k-point): 37 s on 16 vCPUs (AMD EPYC).", "Our DFT code, r²SCAN single point with band energies (9 atoms, 144 k-points, bands at 4 k-points): 7 s on 4 vCPUs (AMD EPYC).", "Our DFT code, r²SCAN DFPT Γ-point phonons, permittivity and Born charges with their ground state (9 atoms, 98 k-points, 300-point k-mesh for the density and further k-points of its own for the field's response): 44 s on 16 vCPUs (AMD EPYC).", "pydefect, finite-size charge corrections, 19 runs: 3 to 5 s each on 4 vCPUs (AMD EPYC), summing to 74 s.", "Its runs, timed or not, include those on the perfect crystal, and the semilocal search for the defect's structures."]}}